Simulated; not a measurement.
{"formula": "La2FeGaO6", "space_group": "P2_1/c", "property": "magnetic ground state among collinear orders", "method": {"name": "r²SCAN+U (U = 2.5 eV on Fe)", "program": "dft", "known_error": "On oxides and halides with a U in our tests, it told rightly whether a magnet has a net moment or is an antiferromagnet in 158 of 184, missed measured ordered moments by 0.3 μB on average, and gave an order to 10 of 11 that really have none. Its competing phases and elements may have used one too. Put on one zero, their energies agreed within 0.13 meV per atom in nine of ten, but about one magnetic run in fifty ended in another state."}, "notes": ["The moments are spins alone, and a site's is that within a sphere whose radius is about 0.4 of its atom's shortest bond.", "A label such as O1 counts that element's sites, in the structure's order.", "In our tests on oxides, the gap in r²SCAN with a U missed measured ones by 0.5 eV on average, and was about as often too wide as too narrow."], "caution": "Some of these results are doubtful; see the notes after them.", "structure": {"cell": {"a": 5.545, "b": 5.55, "c": 9.595, "beta": 125.24}, "sites": [["La", "4e", 0.2567, 0.0281, 0.7502], ["Fe", "2a", 0, 0, 0], ["Ga", "2d", 0.5, 0, 0.5], ["O", "4e", 0.178, 0.0131, 0.2522], ["O", "4e", 0.262, 0.7172, 0.0397], ["O", "4e", 0.3224, 0.2211, 0.0398]], "relaxed_in": "r²SCAN+U (U = 2.5 eV on Fe)", "starting_structure": "a calculated one from the Materials Project"}, "values": {"magnetic_order": "antiferromagnetic", "kind_of_order_is_decided_in_this_method": true, "net_moment_μB_per_formula_unit": 0.0, "site_moments_μB": {"Fe": [3.99, -3.99], "O1": [0.1, -0.1], "O2": [0.09, -0.09], "O3": [0.09, -0.09]}, "list_of_orders": [{"order": "the ground state's order (spins opposed in 2/3 of the Fe–Fe pairs at 5.55 Å)", "energy_meV_per_magnetic_atom": -21}, {"order": "spins opposed in half of the Fe–Fe pairs at 5.55 Å", "energy_meV_per_magnetic_atom": -16.6}, {"order": "spins opposed in 1/3 of the Fe–Fe pairs at 5.55 Å", "energy_meV_per_magnetic_atom": -10.0}, {"order": "parallel spins", "energy_meV_per_magnetic_atom": 0}]}, "ground_state": {"method": "r²SCAN+U", "program": "dft", "energy_above_hull_meV_per_atom": 11}, "notes_on_the_results": {"notes": ["By their coarse meshes of k-points, the list's energies can be several meV off.", "Spins are opposed in 2/3 of the Fe–Fe pairs at 5.55 Å and in none at 7.84 Å. The spins form alternating (1 1 −1) layers, 3.9 Å apart.", "This is the lowest state found from nine collinear starts. The list's distances and energies, per Fe, are from rougher runs with fewer k-points, on the structure relaxed from parallel spins. With the full k-points, and relaxed only where that promised a gain, this state lies 21 meV per Fe below parallel spins. Relaxing this order promised next to no gain, so its structure is the one to which the parallel start relaxed. The list leaves out the state without moments, which lies at +2541."]}}